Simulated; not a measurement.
{"formula": "ZnIn2Te3Se", "space_group": "P1", "property": "doping limits", "method": {"name": "r²SCAN+rVV10 supercells of the charged native defects, at one k-point, corrected for their size, and set against HSE06's band edges", "program": "VASP 6.6.1, with our DFT code for the band edges and the permittivity, and pydefect 0.10.1 for the correction", "known_error": "Where two crystals' limits differed by 0.75 eV or more, the one with the lower value had reached the higher measured carrier density in 26 of 26 p-type pairs, mostly against three oxides, and 36 of 47 n-type ones, and in wide gaps the limits can be too hopeful by 0.7 eV or more."}, "notes": ["The limits are from vacancies of Zn, In, Te and Se; interstitial Zn, In, Te and Se; the antisites Se on Zn, Se on In, Te on Zn, Te on In, Zn on Se, Zn on Te, In on Se, In on Te, In on Zn and Zn on In. Net charges are in brackets, with any spin. With its electrons paired, each is taken at its usual charges, or, if it has none, at growing charges of both signs, up to one that is too great for it, and beyond 4 only as far as its ions' full charges lead. Unpaired electrons are tried where one of those states has a level for them. A listed state needn't be the defect's stable one anywhere in the gap, and at a high charge may include carriers that the host traps beside it. The supercell has 49 atoms, and its images lie 11.3 Å apart. There, at one mean-value k-point, away from Γ, VASP relaxed 146 defect structures with PBEsol, and then, with r²SCAN+rVV10, each defect's best at each charge that it held. A relaxation stops, often at its first step in the second functional, once it is predicted to gain under 4 meV more in the first or 8 meV in the second, and that gain is counted. One that runs out of steps may have up to 50 meV left. The size correction (after Kumagai and Oba) uses a static permittivity of 11.1 to 11.8 by axis.", "A limit is the Fermi level at which the first of these native defects costs nothing, and says nothing of whether a dopant dissolves or is shallow.", "The remaining notes are on the crystal's structure and ground state.", "The gap in r²SCAN+rVV10 is typically 20 to 30% too narrow, by our tests.", "With spin–orbit coupling a gap in r²SCAN+rVV10 is usually too narrow, so it needn't be nearer the real one than the gap without."], "caution": "Some of these results are doubtful; see the notes after them.", "values": {"host_band_gap_eV": 1.64, "p_type_limit_above_valence_band_eV": 0.64, "n_type_limit_below_conduction_band_eV": 0.25, "growth_for_these_limits": "the best for each doping"}, "structure": {"cell": {"a": 6.047, "b": 6.06, "c": 7.409, "alpha": 65.96, "beta": 65.98, "gamma": 89.43}, "sites": [["Zn", "1a", 0, 0, 0], ["In", "1a", 0.2355, 0.7572, 0.4841], ["In", "1a", 0.4818, 0.5195, 0.9975], ["Te", "1a", 0.393, 0.3567, 0.7263], ["Te", "1a", 0.6425, 0.1416, 0.2621], ["Te", "1a", 0.8585, 0.9348, 0.7283], ["Se", "1a", 0.0877, 0.6283, 0.247]], "relaxed_in": "r²SCAN+rVV10", "starting_structure": "a calculated one from the Open Quantum Materials Database"}, "ground_state": {"method": "r²SCAN+rVV10", "program": "our DFT code", "energy_above_hull_meV_per_atom": 9, "magnetic_order": "none"}, "notes_on_the_results": {"notes": ["Aligned by the mean electrostatic potential, HSE06's valence-band top lies 0.21 eV below r²SCAN+rVV10's, and its conduction-band bottom 0.18 eV above r²SCAN+rVV10's, whose gap is 1.25 eV with the supercell's settings. These values leave out spin–orbit coupling, which narrows the ground state's gap by 0.21 eV. The chemical potentials are bounded by the crystal's competing phases, calculated in our DFT code with r²SCAN+rVV10 at 0 K. Any lower form of its own formula is ignored. These energies put the crystal 9 meV per atom above its competing phases of other formulas, which is within the functional's error, so it is taken as level with them, which narrows the chemical potentials' range or fixes them.", "p-type limit: 0.64 eV, counted from the valence-band top into the gap. With the Fermi level there, In on Zn (+) costs nothing. This is with chemical potentials, counted from the elements at 0 K, of −1.19 eV for Zn, −1.05 eV for In, −0.01 eV for Te and −0.47 eV for Se, in equilibrium with solid ZnIn₂Se₄ from the Materials Project, solid ZnIn₂Te₄ from the Materials Project, solid In₂Te₅ from the Materials Project and solid ZnSe from the Materials Project.", "In that growth, with the Fermi level at the valence-band top, the formation energies, in the order in which the donors would pin it, are −0.64 eV for In on Zn (+), −0.34 eV for interstitial Zn (2+), 0.01 eV for interstitial In (3+), 0.83 eV for Te on Zn (2+), 0.93 eV for interstitial In (2+, spin 1/2), 1.85 eV for In on Te (3+), 1.96 eV for In on Se (3+), 1.45 eV for Se on Zn (2+), 1.58 eV for the Te vacancy (2+), 1.60 eV for the Se vacancy (2+), 3.58 eV for Zn on Te (4+), 0.98 eV for Te on Zn (+, spin 1/2), 1.00 eV for Te on In (+), 2.01 eV for In on Te (2+, spin 1/2), 2.11 eV for In on Se (2+, spin 1/2), 2.12 eV for Zn on Se (2+), 2.15 eV for Zn on Te (2+), 3.95 eV for Zn on Te (3+, spin 1/2), 1.44 eV for Se on Zn (+, spin 1/2), 1.65 eV for Se on In (+), 1.78 eV for interstitial In (+), 2.14 eV for the Se vacancy (+, spin 1/2), 2.16 eV for In on Te (+), 2.35 eV for In on Se (+), 2.55 eV for the Te vacancy (+, spin 1/2), 3.09 eV for Zn on Te (+, spin 1/2) and 3.13 eV for Zn on Se (+, spin 1/2). Where a defect costs more at a greater charge, by these energies it never takes that charge with the Fermi level in the gap. In on Zn (+) has 1 Se at 2.62 Å and 3 Te at 2.79 Å, where Zn had 1 Se at 2.47 Å and 3 Te at 2.65 Å.", "n-type limit: 0.25 eV, counted from the conduction-band bottom into the gap. With the Fermi level there, Zn on In (−) costs nothing. By HSE06's edges that is too near the edge to tell whether n-type doping is hindered. This is with chemical potentials, counted from the elements at 0 K, of −0.84 eV for Zn, −0.52 eV for In, −0.36 eV for Te and −0.82 eV for Se, in equilibrium with solid ZnIn₂Se₄ from the Materials Project, solid ZnIn₂Te₄ from the Materials Project, solid InTe (structure by analogy) and solid In₇Te₁₀ from the Materials Project. The limit depends on how stable solid InTe really is, for which only a predicted structure was used.", "In that growth, with the Fermi level at the conduction-band bottom, the formation energies, in the order in which the acceptors would pin it, are −0.25 eV for Zn on In (−), −0.38 eV for the Zn vacancy (2−), 0.57 eV for the In vacancy (3−), 0.88 eV for the In vacancy (2−, spin 1/2), 0.48 eV for the Zn vacancy (−, spin 1/2), 1.12 eV for the Se vacancy (2−), 1.15 eV for the Te vacancy (2−), 1.79 eV for In on Te (3−), 1.90 eV for the Se vacancy (3−, spin 1/2), 2.04 eV for the Te vacancy (3−, spin 1/2), 2.89 eV for Zn on Te (4−), 2.78 eV for In on Se (3−), 2.04 eV for In on Se (2−, spin 1/2), 2.06 eV for In on Zn (2−, spin 1/2), 2.17 eV for Zn on Te (2−), 2.23 eV for interstitial Se (2−), 2.29 eV for Zn on Se (2−), 2.48 eV for interstitial Te (2−), 1.38 eV for In on Te (−), 1.46 eV for the Se vacancy (−, spin 1/2), 1.48 eV for the Te vacancy (−, spin 1/2), 1.53 eV for In on Zn (−), 1.54 eV for In on Se (−), 2.37 eV for interstitial Se (−, spin 1/2), 2.40 eV for Zn on Te (−, spin 1/2), 2.44 eV for interstitial Te (−, spin 1/2) and 2.47 eV for Zn on Se (−, spin 1/2). Where a defect costs more at a greater charge, by these energies it never takes that charge with the Fermi level in the gap. Zn on In (−) has 1 Se at 2.46 Å and 3 Te at 2.63 to 2.66 Å, where In had 1 Se at 2.63 Å and 3 Te at 2.80 Å.", "Se on Zn (4+), Se on Zn (3+), Se on In (3+), Se on In (2+), Te on Zn (4+), Te on Zn (3+), Te on In (3+), Te on In (2+), Zn on Se (4+), Zn on Se (3+), In on Se (5+), In on Se (4+), In on Te (5+) and In on Te (4+) are left out, since each doesn't hold that charge here, and takes electrons from the valence band or from distant atoms. Zn on Se (4−), Zn on Se (3−), Zn on Te (3−) and In on Te (2−) are left out, since each doesn't hold that charge here, and gives electrons to the conduction band or to distant atoms. Whether a defect holds a charge was tested only in PBEsol or r²SCAN, so a state that is left out might be held with the Fermi level between r²SCAN's band edge and HSE06's. A hole or an electron in a wide orbital that is made of a band's own states is taken to move with that band's edge from r²SCAN to HSE06. The formation energies above include that change, which is 0.18 eV for the Se vacancy (3−, spin 1/2), 0.18 eV for the Te vacancy (3−, spin 1/2), 0.35 eV for In on Se (3−), 0.18 eV for In on Se (2−, spin 1/2), 0.35 eV for In on Zn (−) and 0.35 eV for In on Zn (2−, spin 1/2)."]}, "run_times": {"this_property": ["Our DFT code, r²SCAN single point, 2 runs (7 atoms): 15 s (48 k-points) and 35 s (180 k-points) on 4 vCPUs (AMD EPYC).", "Our DFT code, r²SCAN single point with band energies (7 atoms, 48 k-points, bands at 196 k-points): 14 s on 16 vCPUs (AMD EPYC).", "Our DFT code, r²SCAN single point with band energies (7 atoms, 48 k-points, bands at 22 k-points): 16 s on 4 vCPUs (AMD EPYC).", "Our DFT code, HSE06 single point with band energies (7 atoms, 100 k-points, bands at 3 k-points): 2.4 min on 32 vCPUs (Intel Xeon).", "Our DFT code, r²SCAN single point with band energies (7 atoms, 100 k-points, bands at 4 k-points): 20 s on 4 vCPUs (Intel Xeon).", "Our DFT code, r²SCAN DFPT Γ-point phonons, permittivity and Born charges with their ground state (7 atoms, 120 k-points, 448-point k-mesh for the density and further k-points of its own for the field's response): 4.7 min on 16 vCPUs (Intel Xeon).", "pydefect, finite-size charge corrections, 201 runs: 1 to 3 s each on 4 vCPUs, summing to 7.0 min.", "Its runs, timed or not, include those on the perfect crystal, and any on an element, but not those behind its hull of competing phases."]}}